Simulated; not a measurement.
{"formula": "Tl3Pu2HfS6", "space_group": "C2/m", "property": "Bader charges", "method": {"name": "r²SCAN+rVV10, with Bader's analysis of the density", "program": "our DFT code", "known_error": "In our tests on over 100 crystals, our DFT code's and VASP's mean charges of an element differed by 0.01 e in the median, and by about 0.3 e at most, in perchlorates, where our DFT code's match a calculation with all the electrons."}, "notes": ["A Bader charge is not an oxidation state: in a salt it's usually smaller, and in an alloy it also counts how the atoms share the space.", "Our own script averages the atoms' charges, and gives any maximum of the density on a bond between two like atoms of a non-metal or metalloid to those atoms.", "Electrons between the atoms, as in an electride, count as an atom's unless the density has a maximum there.", "The values leave out spin–orbit coupling.", "The remaining notes are on the crystal's structure and ground state.", "A partly filled 5f shell has several states in r²SCAN, and a calculation can end in one that is up to 0.1 eV per atom above the lowest, with another gap and another ranking of the magnetic orders. In our tests, r²SCAN's volumes for metals with moments on plutonium ran from 6% too small to 10% too large.", "The ground state's moments on plutonium are the spins alone, without the orbital moments that spin–orbit coupling brings. The real moments on plutonium, and their order, may be quite different, and in many such metals they vanish.", "DFT can miss strong correlation in the 5f bands of plutonium, so the real states at the Fermi level may be quite different.", "r²SCAN+rVV10 can give a metal moments that are too large, or that the real one lacks, and can choose the wrong order."], "caution": "The crystal's structure or ground state is in some doubt; see the notes after the results.", "structure": {"cell": {"a": 6.896, "b": 11.963, "c": 7.745, "beta": 107.17}, "sites": [["Tl", "2a", 0, 0, 0], ["Tl", "4g", 0, 0.3272, 0], ["Pu", "4h", 0, 0.1653, 0.5], ["Hf", "2d", 0, 0.5, 0.5], ["S", "4i", 0.2615, 0, 0.7046], ["S", "8j", 0.2187, 0.3465, 0.6953]], "relaxed_in": "r²SCAN+rVV10", "starting_structure": "a calculated one from the Alexandria database"}, "values": {"mean_charges_e": {"Tl": 0.59, "Pu": 1.69, "Hf": 2.19, "S": -1.22}, "mean_basin_volumes_Å3": {"Tl": 29.3, "Pu": 20.9, "Hf": 12.8, "S": 27.1}}, "ground_state": {"method": "r²SCAN+rVV10", "program": "our DFT code", "energy_above_hull_meV_per_atom": 47, "magnetic_order": "ferromagnetic", "kind_of_order_is_decided_in_this_method": false}, "notes_on_the_results": {"notes": ["The remaining notes are on the crystal's structure and ground state.", "The magnetic order is undecided, since the lowest states are too close to rank with confidence."]}, "run_times": {"this_property": ["Our DFT code, r²SCAN+rVV10 single point with Bader charges (12 atoms, 294 k-points, spin-polarised): 3.5 min on 16 vCPUs (Intel Xeon)."]}}